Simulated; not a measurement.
{"formula": "LaIr2SnP", "space_group": "P4/nmm", "property": "orbital make-up of the electronic states", "method": {"name": "r²SCAN, with Löwdin's projections of the states", "program": "our DFT code", "known_error": "In our tests on 61 crystals, our DFT code and VASP agreed within 0.05 eV on a centre and 1 point on a share nine times in ten, but another choice of orbitals often changes a share by 10 to 60% of itself, and typically moves a centre by 0.1 eV, or by 0.3 for an early metal's d and 0.7 for a metal's p."}, "notes": ["Our DFT code projects the states on free atoms' orbitals, made orthogonal by Löwdin's method, and our own script averages over energy, so counts and shares are approximate.", "A shell's centre is the mean energy of the middle 80% of its filled states, over all its element's atoms, and its marks are the means around their 10% and 90% points. Its count includes its share of the bonds, so a formally empty shell has one too.", "Energies are from the Fermi level, and states are counted down to −12 eV, or −17 for La 5d, Sn 5s, Sn 5p and P 3p. A shell may have gaps between its marks, so its centre is a mean and needn't be a level. Weight in a distant band can pull a mark far out, and the centre too.", "Densities of states are of both spins, and are converged to about 5%, except beside narrow peaks and in dips. Those at the Fermi level are averaged over about 0.1 eV, so beside a steep edge they take in its tail.", "The rest of the states lies in shells that aren't named, such as most elements' outer s, or in no orbital, as between the atoms. Most metals' empty p shells aren't projected on, so their neighbours' counts and shares take in part of that weight.", "The d shell of La is wide enough to take in part of the neighbours' states, so its weight in the filled states and at the Fermi level can be too high.", "The f shell of La is empty in the free atom, so its count is mixed in from other states, and its weight in the filled states and at the Fermi level depends much on the projection.", "These states are calculated without spin–orbit coupling, which would split Ir 5d and Sn 5p."], "structure": {"origin_choice": 2, "cell": {"a": 4.165, "c": 10.934}, "sites": [["La", "2c", 0.25, 0.25, 0.2337], ["Ir", "2a", 0.75, 0.25, 0], ["Ir", "2c", 0.25, 0.25, 0.6697], ["Sn", "2b", 0.75, 0.25, 0.5], ["P", "2c", 0.25, 0.25, 0.8774]], "relaxed_in": "r²SCAN", "starting_structure": "a calculated one from the Open Quantum Materials Database"}, "values": {"filled_shells": {"La 5d": {"electrons_per_atom": 2.2, "centre_eV": -3.08, "lower_mark_eV": -8.6, "upper_mark_eV": -0.5}, "La 4f": {"electrons_per_atom": 0.2, "centre_eV": -2.13, "lower_mark_eV": -5.1, "upper_mark_eV": -0.4}, "Ir 5d": {"electrons_per_atom": 8.0, "centre_eV": -3.18, "lower_mark_eV": -5.9, "upper_mark_eV": -1.4}, "Sn 5s": {"electrons_per_atom": 1.3, "centre_eV": -8.2, "lower_mark_eV": -11.0, "upper_mark_eV": -2.6}, "Sn 5p": {"electrons_per_atom": 2.7, "centre_eV": -4.03, "lower_mark_eV": null, "upper_mark_eV": -0.7}, "P 3p": {"electrons_per_atom": 3.4, "centre_eV": -5.48, "lower_mark_eV": -7.3, "upper_mark_eV": -1.8}}, "states_at_the_fermi_level_per_eV_per_atom": 0.34, "mean_states_per_eV_per_atom_in_ranges_from_the_fermi_level": {"−1.5 to 0 eV": 0.5, "−0.3 to 0 eV": 0.36, "0 to 0.3 eV": 0.39, "0 to 1.5 eV": 0.44}, "shares_at_the_fermi_level_percent": {"Ir 5d": 36, "La 5d": 24, "Sn 5p": 14, "P 3p": 12, "La 4f": 3, "Sn 5s": 3, "the rest": 8}, "states_at_the_fermi_level_per_eV_per_atom_of_its_element": {"La 5d": 0.41, "La 4f": 0.059, "Ir 5d": 0.31, "Sn 5s": 0.053, "Sn 5p": 0.23, "P 3p": 0.21}}, "ground_state": {"method": "r²SCAN", "program": "our DFT code", "energy_above_hull_meV_per_atom": 32, "magnetic_order": "none"}, "notes_on_the_results": {"notes": ["Part of Sn 5p lies far down, among the s bands, which pull its lower mark down to −8.8 eV, so that isn't given as a value.", "Within 1.5 eV of the Fermi level the density of states, per eV and atom and averaged over about 0.1 eV, is highest (0.81) at +0.50 eV. It stays above half of that from +0.18 to +0.72 eV. Within 1.5 eV of the Fermi level it is lowest (0.31) at +1.00 eV."]}, "run_times": {"this_property": ["Our DFT code, r²SCAN single point with density of states (10 atoms, 324 k-points, 1,536-point k-mesh for the density of states): 24 s on 16 vCPUs (Intel Xeon)."]}}